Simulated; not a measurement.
{"formula": "YMn4Si2", "space_group": "Cmmm", "property": "magnetic ground state among collinear orders", "method": {"name": "r²SCAN", "program": "dft", "known_error": "On metals of V to Ni other than oxides and halides in our tests, it told rightly whether a magnet has a net moment or is an antiferromagnet in 82 of 96, made strong magnets' net moments 14% too large on average, and gave moments to 13 of 22 that have no magnetic order. Its competing phases and elements may have used one too. Put on one zero, their energies agreed within 0.13 meV per atom in nine of ten, but about one magnetic run in fifty ended in another state."}, "notes": ["The moments are spins alone, and a site's is that within a sphere whose radius is about 0.4 of its atom's shortest bond.", "A label such as Mn1 counts that element's sites, in the structure's order.", "Plain r²SCAN's moments in the antiferromagnetic metals that we tested were about right where the measured ones are large, but 1 to 2 μB too high where those are about 2 μB or less. Plain r²SCAN also gives moments, small or large, to many metals that have no magnetic order.", "r²SCAN's large moments on Mn made several metals' volumes over 5% too large in our tests."], "caution": "Some of these results are doubtful; see the notes after them.", "values": {"magnetic_order": "antiferromagnetic", "kind_of_order_is_decided_in_this_method": true, "net_moment_μB_per_formula_unit": 0.0, "site_moments_μB": {"Mn1": [3.45, -3.45], "Mn2": [2.74, -2.74]}, "list_of_orders": [{"order": "the ground state's order (spins opposed in none of the Mn2–Mn2 pairs at 2.61 Å, all of the Mn1–Mn2 pairs at 2.66 Å and all of the Mn1–Mn1 pairs at 5.34 Å)", "energy_meV_per_magnetic_atom": -43}, {"order": "spins opposed in all of the Mn2–Mn2 pairs at 2.61 Å, half of the Mn1–Mn2 pairs at 2.66 Å and none of the Mn1–Mn1 pairs at 5.34 Å", "energy_meV_per_magnetic_atom": -12.8}, {"order": "spins opposed in all of the Mn2–Mn2 pairs at 2.61 Å, half of the Mn1–Mn2 pairs at 2.66 Å and all of the Mn1–Mn1 pairs at 5.34 Å", "energy_meV_per_magnetic_atom": -10.0}, {"order": "spins opposed in none of the Mn2–Mn2 pairs at 2.61 Å, all of the Mn1–Mn2 pairs at 2.66 Å and none of the Mn1–Mn1 pairs at 5.34 Å", "energy_meV_per_magnetic_atom": 0}]}, "structure": {"cell": {"a": 3.895, "b": 14.029, "c": 3.99}, "sites": [["Y", "2a", 0, 0, 0], ["Mn", "4i", 0, 0.3134, 0], ["Mn", "4j", 0, 0.1883, 0.5], ["Si", "4j", 0, 0.4143, 0.5]], "relaxed_in": "r²SCAN", "starting_structure": "a calculated one, made by putting other elements into a structure from the Materials Project or the Crystallography Open Database and relaxing it with the learned potential PET-OMat"}, "ground_state": {"method": "r²SCAN", "program": "dft", "energy_above_hull_meV_per_atom": 52}, "notes_on_the_results": {"notes": ["By their coarse meshes of k-points, the list's energies can be several meV off.", "The crystal lies 52 meV per atom above another structure of this formula, one built by analogy with a form of YRe₄Si₂, in space group P4_2/mnm.", "Spins are parallel out to 2.64 Å, and opposed in all of the Mn1–Mn2 pairs at 2.66 Å and in all at 2.79 Å.", "This is the lowest state found from 31 collinear starts. The list's distances and energies, per Mn, are from rougher runs with fewer k-points, on the structure relaxed from parallel spins. With the two compared states relaxed and with the full k-points, this state lies 48 meV per Mn below the state that parallel spins led to. Some spins of a parallel start turned over by themselves, so there is no relaxed parallel state to compare with. The list leaves out further states, from −9.5 up."]}}